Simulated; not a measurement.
{"formula": "ScAuZn2", "space_group": "Fm-3m", "property": "orbital make-up of the electronic states", "method": {"name": "r²SCAN, with Löwdin's projections of the states", "program": "our DFT code", "known_error": "In our tests on 61 crystals, our DFT code and VASP agreed within 0.05 eV on a centre and 1 point on a share nine times in ten, but another choice of orbitals often changes a share by 10 to 60% of itself, and typically moves a centre by 0.1 eV, or by 0.3 for an early metal's d and 0.7 for a metal's p."}, "notes": ["Our DFT code projects the states on free atoms' orbitals, made orthogonal by Löwdin's method, and our own script averages over energy, so counts and shares are approximate.", "A shell's centre is the mean energy of the middle 80% of its filled states, over all its element's atoms, and its marks are the means around their 10% and 90% points. Its count includes its share of the bonds, so a formally empty shell has one too.", "In our tests against measurement (in arXiv:1505.05245 and arXiv:2007.11150), r²SCAN put the d states of Zn and Cd 1.6 to 3.2 eV too high.", "Energies are from the Fermi level, and states are counted down to −12 eV, or −17 for Sc 3d and Zn 3d. A shell may have gaps between its marks, so its centre is a mean and needn't be a level. Weight in a distant band can pull a mark far out, and the centre too.", "Densities of states are of both spins, and are converged to about 5%, except beside narrow peaks and in dips. Those at the Fermi level are averaged over about 0.1 eV, so beside a steep edge they take in its tail.", "The rest of the states lies in shells that aren't named, such as most elements' outer s, or in no orbital, as between the atoms. Most metals' empty p shells aren't projected on, so their neighbours' counts and shares take in part of that weight.", "The d shell of Sc is wide enough to take in part of the neighbours' states, so its weight in the filled states and at the Fermi level can be too high.", "These states are calculated without spin–orbit coupling, which would split Au 5d."], "structure": {"cell": {"a": 6.356}, "sites": [["Sc", "4a", 0, 0, 0], ["Au", "4b", 0.5, 0.5, 0.5], ["Zn", "8c", 0.25, 0.25, 0.25]], "relaxed_in": "r²SCAN", "starting_structure": "a calculated one from the Materials Project"}, "values": {"filled_shells": {"Sc 3d": {"electrons_per_atom": 2.5, "centre_eV": -2.2, "lower_mark_eV": -6.6, "upper_mark_eV": -0.4}, "Au 5d": {"electrons_per_atom": 9.7, "centre_eV": -5.3, "lower_mark_eV": -6.9, "upper_mark_eV": -4.1}, "Zn 3d": {"electrons_per_atom": 9.9, "centre_eV": -7.86, "lower_mark_eV": -8.1, "upper_mark_eV": -7.2}}, "states_at_the_fermi_level_per_eV_per_atom": 0.27, "mean_states_per_eV_per_atom_in_ranges_from_the_fermi_level": {"−1.5 to 0 eV": 0.39, "−0.3 to 0 eV": 0.27, "0 to 0.3 eV": 0.3, "0 to 1.5 eV": 0.48}, "shares_at_the_fermi_level_percent": {"Sc 3d": 60, "Au 5d": 9, "Zn 3d": 1, "the rest": 30}, "states_at_the_fermi_level_per_eV_per_atom_of_its_element": {"Sc 3d": 0.65, "Au 5d": 0.1, "Zn 3d": 0.006}}, "ground_state": {"method": "r²SCAN", "program": "our DFT code", "energy_above_hull_meV_per_atom": 42, "magnetic_order": "none"}, "notes_on_the_results": {"notes": ["Within 1.5 eV of the Fermi level the density of states, per eV and atom and averaged over about 0.1 eV, is highest (0.98) at the upper end of that range. Within 1.5 eV of the Fermi level it is lowest (0.27) at −0.20 eV."]}, "run_times": {"this_property": ["Our DFT code, r²SCAN single point with density of states (4 atoms, 10×10×10 k-mesh, 18×18×18 k-mesh for the density of states): 23 s on 4 vCPUs (Intel Xeon)."]}}